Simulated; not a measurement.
{"formula": "La2Cu2O2TeS", "space_group": "P4mm", "property": "point defect", "of": {"defect": "F on S's site"}, "method": {"name": "HSE06 supercell at one k-point, with the atoms held where r²SCAN left them after a search in PBEsol, and corrected for its size", "program": "VASP 6.6.1, with our DFT code for the band gap and the permittivities, and pydefect 0.10.1 for the correction"}, "notes": ["Charges from +1 to −1 were calculated, in a supercell of 64 atoms whose images lie 11.5 Å apart. There, at one mean-value k-point, away from Γ, VASP relaxed nine defect structures with PBEsol, and then, with r²SCAN, the best at each charge that the defect held. A relaxation stops, often at its first step in the second functional, once it is predicted to gain under 4 meV more in the first or 8 meV in the second, and that gain is counted. One that runs out of steps may have up to 50 meV left. The size correction (after Kumagai and Oba) uses a static permittivity of 17 to 23 by axis.", "Only the nearest neighbours are listed, so longer bonds may be left out.", "The remaining notes are on the crystal's structure and ground state.", "r²SCAN puts Cu's and Ag's filled d levels too high, so such a compound's gap is typically 0.6 to 1.1 eV too narrow, and can close.", "With spin–orbit coupling a gap in r²SCAN is usually too narrow, so it needn't be nearer the real one than the gap without."], "caution": "Some of these results are doubtful; see the notes after them.", "values": {"host_band_gap_eV": 2.3, "stable_charges": [1, -1], "transition_levels": [{"charges": "+1/-1", "above_valence_band_eV": 1.17, "below_conduction_band_eV": 1.13}]}, "structure": {"cell": {"a": 4.075, "c": 9.011}, "sites": [["La", "1a", 0, 0, 0], ["La", "1b", 0.5, 0.5, 0.2725], ["Cu", "2c", 0.5, 0, 0.6798], ["O", "2c", 0.5, 0, 0.1371], ["Te", "1a", 0, 0, 0.488], ["S", "1b", 0.5, 0.5, 0.8194]], "relaxed_in": "r²SCAN", "starting_structure": "a calculated one from the Open Quantum Materials Database"}, "ground_state": {"method": "r²SCAN", "program": "our DFT code", "energy_above_hull_meV_per_atom": 25, "magnetic_order": "none"}, "notes_on_the_results": {"notes": ["VASP then ran HSE06 on three of the defect's structures and on the perfect cell, with the atoms held. Those are the states that were stable in r²SCAN or might become so, and the hybrid hasn't tested any other charge. The valence-band top is the perfect cell's highest level, moved by r²SCAN's step from its k-point to the true top, and the gap of 2.3 eV is HSE06's by our DFT code. These values leave out spin–orbit coupling, which narrows the ground state's gap by 0.13 eV.", "As the Fermi level rises through the gap, the defect's charge goes from +1 to −1. (+1/−1) lies 1.17 eV above the valence-band top and 1.13 eV below the conduction-band bottom. It takes more than one electron at once (negative U), and there the charge 0 lies 0.40 eV higher.", "Counting from the valence-band top, the study from r²SCAN's energies, in the same gap, has (+1/−1) at 1.11 eV.", "At a charge of +1, it has 2 La at 2.52 Å, 1 Cu at 2.62 Å and 1 O at 2.76 Å, where S had 4 Cu at 2.39 Å and 4 La at 3.31 Å (of which 2 La are now 3.89 Å away and 3 Cu are now 3.63 to 4.29 Å away), and lies 1.1 Å off the site, and 4 Cu atoms have moved 0.7 to 0.9 Å away from the defect's site. At a charge of −1, it has 4 O at 2.61 to 2.69 Å, 5 La at 2.72 to 2.95 Å and 1 Cu at 3.15 Å, where S had 4 Cu at 2.39 Å and 4 La at 3.31 Å (of which 3 Cu are now 3.20 to 3.43 Å away), and lies 1.3 Å off the site, and 2 Cu atoms have moved 0.9 to 1.0 Å off their sites.", "Much of the conduction-band bottom lies on La, whose 4f levels r²SCAN misplaces, so the defect's levels are less sure than usual."], "on_the_method": {"known_error": "Twenty donors' levels were 0.13 eV from measured ones on average, but the eight deeper than 0.1 eV were 0.3 off and the worst 1.2."}}, "run_times": {"this_property": ["Our DFT code, r²SCAN single point (8 atoms, 64 k-points): 10 s on 4 vCPUs (AMD EPYC).", "Our DFT code, HSE06 single point with band energies (8 atoms, 64 k-points, bands at 1 k-point): 45 s on 16 vCPUs (AMD EPYC).", "Our DFT code, r²SCAN single point with band energies (8 atoms, 128 k-points, bands at 4 k-points): 12 s on 4 vCPUs (AMD EPYC).", "Our DFT code, r²SCAN DFPT Γ-point phonons, permittivity and Born charges with their ground state (8 atoms, 100 k-points, 324-point k-mesh for the density and further k-points of its own for the field's response): 37 s on 16 vCPUs (AMD EPYC).", "pydefect, finite-size charge corrections, 10 runs: 2 s each on 4 vCPUs, summing to 20 s.", "Its runs, timed or not, include those on the perfect crystal, and the semilocal search for the defect's structures."]}}